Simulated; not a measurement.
{"formula": "Cu2CoO4", "space_group": "Fd-3m", "property": "relaxed structure and formation energy", "method": {"name": "r²SCAN+U (U = 3 eV on Cu and 2.3 eV on Co)", "program": "dft", "known_error": "On oxides, oxysalts and halides of mono- and divalent Cu in our tests, each left out of the fit of its elements' energies, it missed measured formation enthalpies by 0.02 eV per atom on average. Its competing phases and elements may have used any of our builds. Put on one zero, their energies agreed within 0.13 meV per atom in nine of ten, but about one magnetic run in fifty ended in another state."}, "notes": ["A learned potential took the relaxation's first steps, and DFT finished it. No distortion of lower symmetry was looked for, except any that an order of spins or orbitals brings, so the crystal may be unstable against one.", "The hull is built from a list of measured and predicted phases of these elements, in the same method. Most of those were relaxed by a learned potential and then loosely by DFT, which in a few left the potential's cell as it was.", "The energies of the metals with a U, and of O₂, F₂ and Cl₂, each have a shift that is fitted to measured formation enthalpies.", "The formation energy is relative to Cu's fitted energy, Co's fitted energy and O₂'s fitted energy.", "Our list of phases has no other structure of this formula, so none was compared.", "r²SCAN+U can choose the wrong magnetic order, or give one to a crystal that really has none."], "caution": "Some of these results are doubtful; see the notes after them.", "values": {"formation_energy_eV_per_atom": -0.82, "energy_above_hull_meV_per_atom": 81, "band_gap_eV": 0.0, "states_at_fermi_level_per_eV_per_atom": 0.03, "unenhanced_sommerfeld_coefficient_mJ_per_K2_per_mol_of_atoms": 0.06, "density_g_per_cm3": 5.9, "volume_Å3_per_atom": 10.05, "magnetic_order": "ferrimagnetic", "kind_of_order_is_decided_in_this_method": true, "net_moment_μB_per_formula_unit": 1.0, "dimensions_of_bonding": 3, "is_polar": false, "nearest_neighbours_Å": {"Co–O": 1.93, "Cu–O": 1.99}, "neighbours": {"Cu": "6 O at 1.99 Å [CuO₆ octahedron, angles 85 to 95°]", "Co": "4 O at 1.93 Å [CoO₄ tetrahedron]", "O": "1 Co at 1.93 Å and 3 Cu at 1.99 Å"}, "shortest_distances_of_other_pairs_Å": {"Cu–Cu": 2.92, "Cu–Co": 3.42, "Co–Co": 3.58}, "lowest_mixture_of_other_formulas": [{"formula": "CuO", "space_group": "C2/c", "share_of_atoms": 0.571, "formation_energy_eV_per_atom": -0.813, "structure_is_from": "the Materials Project"}, {"formula": "Co3O4", "space_group": "Fd-3m", "share_of_atoms": 0.333, "formation_energy_eV_per_atom": -1.309, "structure_is_from": "the Materials Project"}, {"formula": "O2", "share_of_atoms": 0.095}], "energy_above_that_mixture_meV_per_atom": 81}, "structure": {"origin_choice": 2, "cell": {"a": 8.257}, "sites": [["Cu", "16c", 0, 0, 0], ["Co", "8b", 0.375, 0.375, 0.375], ["O", "32e", 0.2402, 0.2402, 0.2402]], "relaxed_in": "r²SCAN+U (U = 3 eV on Cu and 2.3 eV on Co)", "before_relaxation": {"source": "a calculated one from the Open Quantum Materials Database", "space_group": "Fd-3m", "origin_choice": 2, "cell": {"a": 8.231}, "sites": [["Cu", "16c", 0, 0, 0], ["Co", "8b", 0.375, 0.375, 0.375], ["O", "32e", 0.2415, 0.2415, 0.2415]]}}, "notes_on_the_results": {"notes": ["The states at the Fermi level are averaged over about 0.1 eV. Its bands overlap so little that this average may be what gives it most of them, so they and the Sommerfeld coefficient are only rough.", "Through its 6 O, Cu shares edges with 6 Cu, and corners with 6 Co. Through its 4 O, Co shares corners with 12 Cu.", "The relaxed crystal is itself among the listed phases, one from OQMD.", "The Co ions lie on a symmetry axis and, by a rough count from the net moment, may have their d level partly filled, and no run started from a Jahn–Teller distortion that alternates from ion to ion. So r²SCAN+U could have missed a gap that needs such a distortion, or an order of the orbitals or charges.", "Occupations of the d shells' natural orbitals, out of 1 for each spin, with U = 2.3 eV on Co and 3 eV on Cu: Cu, majority 1.00 × 3, 0.99 × 2 and minority 0.99 × 3, 0.56 × 2; Co, majority 0.98 × 2, 0.97 × 3 and minority 1.00 × 2, 0.12 × 3.", "The electrons with a U may settle in several states, and this is the lowest that a search found in this cell.", "Any gap is under 0.05 eV, as the valence and conduction bands touch or nearly do. They are at most 0.03 eV apart.", "The crystal comes out as a metal with its U, which suits insulators: a U favours moments, and an order of charges or orbitals that would open a gap can be missed."]}, "run_times": {"relaxation_and_ground_state": ["The learned potential PET-OMat, first guess at the structure, which DFT may not use (14 atoms): 8 s on 4 vCPUs (Intel Xeon).", "r²SCAN+U single point, 29 runs: from 5 s (14 atoms, 5×5×5 k-mesh, spin-polarised, light settings) to 59 s (28 atoms, 64 k-points, spin-polarised, light settings) on 4 vCPUs, summing to 8.0 min.", "r²SCAN+U search for the lowest filling of the orbitals, 2 runs (14 atoms, 16 k-points, spin-polarised, light settings): 6 to 39 s each on 4 vCPUs.", "r²SCAN+U single point, 2 runs (14 atoms, 4×4×4 k-mesh, spin-polarised): 49 s to 7.8 min each on 4 vCPUs (Intel Xeon).", "r²SCAN+U relaxation, 5 runs (14 atoms): from 7 s (7×7×7 k-mesh, 2 steps) to 49 s (5×5×5 k-mesh, spin-polarised, 5 steps) on 4 vCPUs, summing to 2.1 min.", "r²SCAN+U single point with band energies, 4 runs (14 atoms, 9×9×9 k-mesh, spin-polarised): from 17 s (bands at 13 k-points) to 51 s (bands at 185 k-points) on 4 vCPUs, summing to 2.5 min.", "Together these used 88 vCPU-minutes."]}}